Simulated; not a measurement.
{"formula": "Sr2ZnN2", "space_group": "I4/mmm", "property": "Seebeck coefficient against doping and temperature", "of": {"carriers": "holes"}, "method": {"name": "Boltzmann equation at a constant relaxation time, on HSE06's bands with spin–orbit coupling, as our own script fitted them to its levels and r²SCAN's", "program": "The DFT code and BoltzTraP2 26.3.1"}, "notes": ["BoltzTraP2 interpolated the bands from 200 k-points that symmetry leaves distinct, and misses further points near the edges by about 1 meV.", "Each mass is that of one parabolic band with as many holes and the same conductivity or Seebeck coefficient.", "While one sign of carrier conducts, the coefficient depends on how the relaxation time changes with energy, and not on its length. The second set of values has scattering in proportion to the density of states, which in doped crystals missed measurements by more, nearly always falling short, and sometimes had the wrong sign.", "The highest power factor is sought among the dopings of 10¹⁷ to 10²¹ per cm³ that give the coefficient the carriers' own sign, and leave the Fermi level within 0.5 eV of the gap.", "Doping only moves the Fermi level in the static crystal's bands, which is crude at 10²¹ per cm³. Phonon drag and polarons are left out, and whether the crystal can be so doped or so heated isn't calculated.", "The remaining notes are on the crystal's structure and ground state.", "The gap in r²SCAN is typically 20 to 30% too narrow, by our tests."], "caution": "Some of these results are doubtful; see the notes after them.", "values": {"net_doping_per_cm3": [1e+18, 1e+19, 1e+20, 1e+21], "seebeck_coefficient_microvolt_per_K": {"300 K": [600, 403, 218, 70], "600 K": [695, 497, 302, 118], "900 K": [740, 542, 344, 153]}, "seebeck_coefficient_with_scattering_by_density_of_states_microvolt_per_K": {"300 K": [530, 335, 159, 58], "600 K": [646, 448, 257, 96], "900 K": [698, 501, 305, 122]}, "seebeck_coefficient_by_axis_microvolt_per_K": {"a": {"300 K": [601, 404, 218, 70], "600 K": [695, 497, 301, 118], "900 K": [739, 541, 344, 153]}, "c": {"300 K": [513, 316, 145, 131], "600 K": [724, 528, 348, 212], "900 K": [836, 650, 456, 274]}}, "conductivity_over_relaxation_time_1e18_per_ohm_m_s": {"300 K": [0.026, 0.26, 2.5, 23], "600 K": [0.024, 0.24, 2.3, 22], "900 K": [0.022, 0.22, 2.2, 21]}, "conductivity_over_relaxation_time_by_axis_1e18_per_ohm_m_s": {"a": {"300 K": [0.038, 0.38, 3.7, 35], "600 K": [0.035, 0.35, 3.5, 33], "900 K": [0.033, 0.33, 3.3, 31]}, "c": {"300 K": [0.00027, 0.0026, 0.018, 0.14], "600 K": [0.00018, 0.0018, 0.017, 0.21], "900 K": [0.00024, 0.0024, 0.024, 0.31]}}, "undoped_seebeck_coefficient_microvolt_per_K": {"900 K": -347}, "undoped_seebeck_coefficient_with_scattering_by_density_of_states_microvolt_per_K": {"900 K": -837}, "undoped_seebeck_coefficient_by_axis_microvolt_per_K": {"a": {"900 K": 206}, "c": {"900 K": -1104}}, "undoped_conductivity_over_relaxation_time_1e18_per_ohm_m_s": {"900 K": 0.00033}, "undoped_conductivity_over_relaxation_time_by_axis_1e18_per_ohm_m_s": {"a": {"900 K": 0.00028}, "c": {"900 K": 0.00041}}, "undoped_carriers_of_each_sign_per_cm3": {"900 K": 4800000000000000.0}, "fermi_level_below_the_valence_band_top_eV": {"300 K": [-0.11, -0.05, 0.01, 0.14], "600 K": [-0.29, -0.17, -0.04, 0.13], "900 K": [-0.48, -0.3, -0.12, 0.11]}, "conductivity_mass_in_electron_masses": {"300 K": [1.1, 1.1, 1.1, 1.2], "600 K": [1.2, 1.2, 1.2, 1.3], "900 K": [1.3, 1.3, 1.3, 1.3]}, "seebeck_mass_in_electron_masses": {"300 K": [2.3, 2.3, 2.4, 2.4], "600 K": [2.4, 2.4, 2.4, 2.2], "900 K": [2.2, 2.2, 2.2, 2.1]}, "highest_power_factor_over_relaxation_time_1e10_W_per_m_K2_s": {"300 K": 15, "600 K": 34, "900 K": 50}, "doping_at_that_power_factor_per_cm3": {"300 K": 4e+20, "600 K": 6e+20, "900 K": 8e+20}, "seebeck_coefficient_at_that_power_factor_microvolt_per_K": {"300 K": 127, "600 K": 159, "900 K": 168}, "gap_of_these_bands_eV": 1.64}, "structure": {"cell": {"a": 3.853, "c": 12.773}, "sites": [["Sr", "4e", 0, 0, 0.3415], ["Zn", "2a", 0, 0, 0], ["N", "4e", 0, 0, 0.1425]], "relaxed_in": "r²SCAN", "starting_structure": "a measured one from the Crystallography Open Database"}, "ground_state": {"method": "r²SCAN", "program": "dft", "energy_above_hull_meV_per_atom": 0, "magnetic_order": "none"}, "notes_on_the_results": {"notes": ["The bands are r²SCAN's, corrected by a fit to HSE06's own levels at 60 k-points. Near the edges the fit misses a point that is left out of it by about 1 meV, on average.", "The bands have a gap of 1.64 eV, against a gap of 1.11 eV in r²SCAN with spin–orbit coupling.", "Within 0.3 eV of their top, the valence bands have maxima at Γ (one valley) and at the zone-boundary point k = (0, 0, 1) (one valley, 0.07 eV lower). Here k is in the reciprocal axes of the conventional cell. Valleys with a barrier of under 15 meV between them count as one.", "The undoped values hang on the gap, and the coefficient above all on the assumption that electrons and holes have the same relaxation time. At 900 K they hold only for a perfect crystal, since a real one's defects can outnumber so few carriers. At 900 K the coefficient can be tens of μV/K off, since the sums count no state over 18 kT from the Fermi level. At 300 and 600 K the gap is too wide for the sums to give them.", "The values without an axis are for grains of all orientations side by side. It can conduct under 5% as well along c as it does at best, so the coefficient there is of little use."], "on_the_method": {"known_error": "In our only tests with gaps over 1 eV in r²SCAN, on three oxides and TiCoSb, whose gaps reach 2.2 eV, it fell short of all 14 measured coefficients, typically by a third."}}, "run_times": {"this_property": ["r²SCAN+SOC single point with band energies, 4 runs (5 atoms, 100 k-points): from 8 s (bands at 5 k-points) to 13 s (bands at 48 k-points) on 4 vCPUs (AMD EPYC), summing to 41 s.", "r²SCAN+SOC single point with band energies, 2 runs (5 atoms, 100 k-points): 10 s (bands at 110 k-points) and 11 s (bands at 151 k-points) on 16 vCPUs (AMD EPYC).", "Gaussian-process model of a hybrid's correction to the bands, 3 runs: 1 to 2 s each on 4 vCPUs (AMD EPYC), summing to 4 s.", "HSE06+SOC single point with band energies, 2 runs (5 atoms, 64 k-points, light settings): 35 s (bands at 20 k-points) and 47 s (bands at 28 k-points) on 16 vCPUs (AMD EPYC).", "BoltzTraP2, band interpolation and Boltzmann transport (5 atoms, 6 bands, 200 irreducible k-points): 4 s on 4 vCPUs (AMD EPYC).", "BoltzTraP2, band interpolation and search for valleys (5 atoms, 6 bands, 200 irreducible k-points): 3 s on 4 vCPUs (AMD EPYC).", "Together these used 31 vCPU-minutes."]}}